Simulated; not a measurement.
{"material": "amorphous HfSiO₄", "defect": "Lu in place of Hf", "method": "These results are calculated by density functional theory, in the hybrid HSE06 unless a key names another functional. The film is modelled by 6 periodic cells, with no surface, which were chosen from 8 for a low energy, a wide gap and few dangling bonds. First the learned potential PET-MAD-S 1.6 quenched them from the melt at about 70 K/ps, with springs to keep hot anions from pairing. r²SCAN then aged each by keeping whichever of over 100 local disturbances lowered it, and r²SCAN+rVV10 relaxed it to zero stress. Plain r²SCAN then relaxed its atoms once more. Each site is a random Hf atom of a cell. The film only relaxes about the defect, and isn't melted or annealed with it, so an impurity that was there during growth may be bonded otherwise. Our plane-wave PAW DFT code relaxed each charge at fixed volume and spin, first in r²SCAN (500 eV) from distorted starts and from the neighbouring charges' structures, and then in HSE06 (450 eV) from the best of those, at Γ. Spin–orbit coupling and zero-point motion are left out. Charged cells have Kumagai and Oba's correction, and vertical levels that of Gake et al., both in our own code, with the film's dielectric constants from perturbation theory in r²SCAN, at Γ in one to three of its cells.", "known_error": "In our tests, mostly on vacancies, H and main-group guests in oxides and nitrides, a site's thermodynamic level in HSE06 moved by 0.05 eV in VASP at the same structures (root mean square), by 0.2 in a cell four times as large, and by 0.2 with 60% more starts, which moved a mean of six sites by 0.1. Most hardly moved, and a few by 1 eV or more. Those starts moved HSE06's vertical levels by 0.4 eV, and formation energies in both HSE06 and r²SCAN by 0.2, apart from two sites in Si₃N₄. Where we compared them, HSE06's gaps of such cells lay from about 1.5 eV under measured ones (SiO₂ and AlN) to about 1 over (Nb₂O₅), so whether a level near an edge is in a real film's gap isn't settled.", "check_against_measurements": "In HSE06, eleven vertical levels in amorphous oxides were 0.9 eV from measured absorption, photoemission and detrapping energies (root mean square), which misses our bar of 0.6, though an absorption also has the attraction that these leave out. The error in a change was 1.2 eV, against 2.1 for predicting none. HSE06's thermodynamic levels in two silicate glasses failed against redox potentials in melts: under 80% of pairs were in order, and changes were worse than predicting none. A melt compensates each charge and these cells don't, and the errors follow the defect's charge, by about 1 eV for each unit.", "definitions": "A level is the Fermi level at which two relaxed charges are equal in energy, whatever barrier lies between them. A vertical level keeps the atoms of its first charge, and has no attraction between electron and hole. Each method's edges are its own highest filled and lowest empty levels of the same cell with nothing added. They can be tail states, and they and the film's own traps can lie on the miscoordinated atoms that a fast quench leaves. U is the level at which a charge gains an electron less that at which it loses one. It is given only at sites where every carrier is on or beside the defect, and the spin on the Lu changes in both steps with no bond between anions made or broken, so its mean needn't be the difference of the mean levels. A carrier counts as spread if under about half of it lies in a sphere of 15 atoms' volume. So small a cell can't hold a shallow, hydrogen-like state. A state with no unpaired electron is spin-restricted. Each method has its own state of each charge, which is the lowest that it found, except that one with a spread carrier has to be 0.7 eV lower to count, and one with a carrier trapped elsewhere 0.5 eV. Charges that weren't tried can be lower, as the film itself can trap further carriers. A bond is any contact within 0.45 Å of the covalent radii's sum that no third atom bridges at over 80°. Formation energies have the Fermi level at the method's own valence edge, and exchange atoms with hcp Lu and hcp Hf. They leave out what the glass itself gained, where undoing the defect shows a gain. If the Lu held all the change, its formal valence would be the charge plus 4. An atom's spin or share is that in its Voronoi cell.", "charges_tried": ["0", "−1"], "site": "2 of 6", "place_angstrom": [0.16, 4.84, 1.02], "bonds_of_the_Hf_that_was_there_in_r2scan": "O at 1.93, O at 1.96, O at 1.97, O at 2.21, O at 2.27, O at 2.35 Å", "the_host_cells_atoms_by_number_of_bonds_in_r2scan": {"Hf": {"5": 3, "6": 8, "7": 5, "8": 2}, "O": {"2": 35, "3": 32, "4": 5}, "Si": {"4": 18}}, "structure_before_relaxing_made_from_the_r2scan_host": {"lattice_angstrom": [[11.216, -0.168, -0.146], [-0.168, 11.274, -0.493], [-0.139, -0.49, 11.715]], "positions_angstrom": {"Hf1": [1.93, 1.25, 8.39], "Hf2": [2.91, 9.06, 1.54], "Hf3": [10.09, 8.39, 4.92], "Hf4": [9.53, 5.81, 10.0], "Hf5": [2.87, 10.13, 9.76], "Hf6": [6.29, 4.38, 2.33], "Hf7": [3.73, 6.86, 9.02], "Hf8": [10.75, 9.46, 1.72], "Hf9": [5.75, 0.67, 1.84], "Hf10": [1.45, 8.65, 7.02], "Hf11": [9.83, 2.53, 3.53], "Hf12": [9.43, 9.12, 8.58], "Hf13": [6.83, 5.53, 8.17], "Hf14": [1.08, 7.36, 10.75], "Hf15": [6.08, 7.21, 0.32], "Hf16": [0.97, 0.13, 5.03], "Hf17": [6.47, 8.53, 9.3], "O18": [9.74, 5.62, 2.14], "O19": [7.27, 0.01, 6.18], "O20": [1.06, 9.47, 5.3], "O21": [1.35, 10.7, 2.19], "O22": [5.61, 6.73, 10.04], "O23": [9.31, 8.12, 2.23], "O24": [11.22, 6.27, -0.28], "O25": [7.49, 9.39, 7.6], "O26": [4.58, 8.04, 1.12], "O27": [2.6, 1.83, 1.89], "O28": [9.45, 2.21, 8.17], "O29": [4.78, 4.81, 3.42], "O30": [7.71, 4.03, 3.76], "O31": [6.89, 4.81, 6.34], "O32": [3.09, 2.79, 7.92], "O33": [0.94, 1.02, 6.74], "O34": [7.64, 3.45, 0.33], "O35": [2.51, 5.75, 4.5], "O36": [10.19, -0.3, 8.95], "O37": [7.93, 9.89, 9.94], "O38": [8.47, 1.25, 4.09], "O39": [7.17, 4.47, 9.86], "O40": [9.7, 3.88, 11.03], "O41": [3.83, 0.64, 9.33], "O42": [7.16, 6.43, 2.04], "O43": [5.62, 9.14, 5.75], "O44": [0.48, 1.97, 9.48], "O45": [6.55, 2.37, 5.43], "O46": [9.89, 2.95, 1.48], "O47": [4.76, 4.96, 8.35], "O48": [11.25, 4.01, 7.08], "O49": [0.69, 6.78, 6.68], "O50": [2.0, 0.77, -0.49], "O51": [8.05, 7.11, 8.97], "O52": [5.71, 2.35, 10.27], "O53": [11.26, 1.35, 3.76], "O54": [1.95, -0.84, 8.53], "O55": [7.51, 0.28, 1.08], "O56": [3.42, 7.96, 6.87], "O57": [9.55, 10.2, 0.39], "O58": [0.28, 7.05, 3.86], "O59": [8.51, 6.8, -0.02], "O60": [8.97, 4.82, 8.13], "O61": [2.76, 0.8, 4.42], "O62": [4.92, 6.66, 5.15], "O63": [4.0, 4.26, 5.93], "O64": [10.4, 7.92, 9.88], "O65": [4.52, 8.95, 9.31], "O66": [2.79, 6.28, 10.58], "O67": [2.41, 8.95, 11.32], "O68": [0.91, 8.43, 1.08], "O69": [9.02, 3.35, 5.86], "O70": [3.8, 10.9, 1.83], "O71": [0.2, 5.91, 9.16], "O72": [5.77, 7.29, 7.58], "O73": [6.1, 0.27, 3.76], "O74": [1.98, 8.13, 9.0], "O75": [10.45, 9.96, 3.64], "O76": [1.57, 5.7, 2.08], "O77": [9.32, 1.36, 10.7], "O78": [4.89, 0.57, -0.14], "O79": [2.42, 5.34, 7.86], "O80": [9.3, 6.49, 4.73], "O81": [10.82, 4.25, 3.93], "O82": [3.54, 2.85, -0.38], "O83": [6.97, 9.04, -0.13], "O84": [8.25, 8.99, 5.14], "O85": [5.72, 2.57, 1.97], "O86": [-0.79, 8.85, 7.06], "O87": [5.74, 5.06, 0.31], "O88": [2.63, 7.98, 3.17], "O89": [1.11, 3.29, 0.37], "Si90": [7.08, 0.92, 4.85], "Si91": [2.23, 2.15, 0.32], "Si92": [10.29, 5.73, 3.76], "Si93": [9.19, 3.06, 0.0], "Si94": [7.47, 3.69, 5.36], "Si95": [4.91, 7.8, 6.26], "Si96": [8.21, -0.95, 0.35], "Si97": [8.7, 6.79, 1.59], "Si98": [3.6, 4.21, 7.48], "Si99": [6.42, 3.61, 10.97], "Si100": [4.05, 5.35, 4.75], "Si101": [7.13, 9.71, 6.02], "Si102": [10.17, 1.27, 9.29], "Si103": [1.81, 6.64, 3.36], "Si104": [4.61, 1.87, -1.09], "Si105": [2.7, 0.56, 2.85], "Si106": [0.77, 5.55, 7.69], "Si107": [9.69, 3.58, 7.34], "Lu108": [0.16, 4.84, 1.02]}}, "gap_in_hse06_ev": 6.01, "gap_in_r2scan_ev": 4.84, "levels": [{"charges": "0/−1", "above_valence_edge_in_hse06_ev": 1.04, "below_conduction_edge_in_hse06_ev": 4.97, "above_valence_edge_in_r2scan_ev": 0.4, "notes_on_hse06": ["Here the spin changes on the atoms beside the Lu, and hardly on the Lu itself."]}], "vertical_levels": [{"from_charge": "0", "to_charge": "−1", "above_valence_edge_in_hse06_ev": 3.01, "below_conduction_edge_in_hse06_ev": 3.0}], "states_in_hse06": [{"charge": "0", "unpaired_electrons": 1, "carriers": "on or beside the defect", "lowest_of_the_charges_tried_at_fermi_levels": "below 1.04 eV", "formation_energy_in_r2scan_ev": 2.24, "bonds_of_the_added_Lu": "O at 2.03, O at 2.12, O at 2.24, O at 2.27, O at 2.44 Å", "atoms_with_most_spin": [{"atom": "O89", "spin": 0.64, "from_the_added_atom_angstrom": 2.2, "bonds": "Si at 1.64, Lu at 2.24 Å"}, {"atom": "O44", "spin": 0.31, "from_the_added_atom_angstrom": 2.8, "bonds": "Si at 1.66, Hf at 2.17 Å"}], "other_minima": [{"uncorrected_energy_over_this_in_hse06_ev": 0.19, "unpaired_electrons": 1}], "unpaired_electrons_tried_in_either_method": [1], "starts": {"HSE06": 4, "r²SCAN": 13}, "largest_force_ev_per_angstrom": 0.055, "relaxed_positions_of_atoms_that_moved_over_0.15_angstrom": {"Hf1": [1.87, 1.22, 8.56], "Hf3": [10.17, 7.85, 5.1], "Hf4": [9.35, 5.66, 10.11], "Hf5": [3.14, 10.13, 9.72], "Hf8": [10.77, 9.53, 2.01], "Hf10": [1.68, 8.76, 7.0], "Hf11": [10.05, 2.05, 3.32], "Hf12": [9.69, 9.66, 8.41], "Hf14": [0.89, 7.76, 10.67], "Hf16": [1.23, -0.08, 5.17], "Hf17": [6.68, 8.48, 9.28], "O18": [9.46, 5.35, 2.24], "O19": [7.53, -0.3, 5.96], "O20": [2.11, 9.69, 5.39], "O21": [1.61, 10.46, 2.51], "O23": [9.42, 7.99, 2.36], "O24": [11.05, 6.64, -0.43], "O25": [7.67, 9.41, 7.58], "O26": [4.7, 8.17, 1.15], "O27": [2.24, 1.58, 1.74], "O28": [9.6, 2.38, 8.18], "O29": [4.71, 4.67, 3.46], "O30": [7.45, 3.99, 3.92], "O31": [6.67, 4.52, 6.49], "O32": [2.87, 2.88, 8.08], "O34": [7.77, 3.58, 0.41], "O35": [2.45, 5.58, 4.35], "O36": [10.72, 0.15, 8.93], "O37": [8.16, 9.91, 9.91], "O40": [9.89, 3.9, 11.06], "O41": [3.88, 0.8, 9.31], "O42": [7.1, 6.49, 2.17], "O43": [5.71, 8.99, 5.77], "O44": [0.57, 2.52, 9.72], "O45": [6.54, 2.08, 5.52], "O46": [9.82, 2.49, 1.45], "O47": [4.58, 5.01, 8.41], "O48": [11.13, 4.22, 6.95], "O49": [0.58, 6.97, 6.53], "O50": [1.95, 0.76, -0.86], "O51": [8.01, 6.96, 9.14], "O52": [5.69, 2.45, 10.43], "O53": [11.1, 0.43, 3.49], "O54": [2.2, -0.82, 8.52], "O55": [7.48, 0.29, 0.91], "O56": [3.55, 7.76, 7.05], "O57": [9.5, 10.18, 0.64], "O58": [0.24, 6.6, 3.68], "O59": [8.43, 6.75, 0.13], "O61": [2.68, 1.1, 4.35], "O63": [3.81, 4.23, 6.0], "O64": [10.66, 8.66, 9.7], "O65": [4.71, 8.95, 9.24], "O66": [2.42, 6.18, 10.59], "O67": [2.57, 9.0, 11.28], "O68": [0.84, 8.73, 0.97], "O69": [8.89, 3.26, 5.92], "O71": [-0.05, 6.16, 9.03], "O72": [5.97, 7.2, 7.55], "O73": [6.18, 0.15, 3.67], "O75": [10.95, 9.35, 4.04], "O76": [1.66, 5.43, 1.75], "O79": [2.23, 5.45, 7.86], "O80": [9.45, 5.98, 4.86], "O81": [10.8, 3.79, 3.88], "O82": [3.38, 2.86, -0.33], "O83": [7.07, 9.05, -0.26], "O84": [8.33, 8.5, 5.26], "O86": [-0.51, 9.16, 6.95], "O88": [2.52, 7.71, 2.88], "O89": [0.83, 2.96, 0.15], "Si90": [7.14, 0.75, 4.79], "Si91": [2.11, 1.96, 0.19], "Si92": [10.27, 5.28, 3.67], "Si93": [9.32, 3.12, 0.09], "Si94": [7.34, 3.49, 5.45], "Si95": [4.99, 7.66, 6.3], "Si97": [8.7, 6.7, 1.75], "Si98": [3.38, 4.27, 7.54], "Si99": [6.49, 3.67, 11.11], "Si101": [7.27, 9.45, 5.97], "Si102": [10.3, 1.64, 9.4], "Si103": [1.76, 6.32, 3.08], "Si106": [0.61, 5.76, 7.61], "Si107": [9.62, 3.71, 7.26], "Lu108": [1.16, 5.15, -0.19]}}, {"charge": "−1", "unpaired_electrons": 0, "lowest_of_the_charges_tried_at_fermi_levels": "above 1.04 eV", "formation_energy_in_r2scan_ev": 2.64, "correction_included_in_hse06_ev": 0.14, "bonds_of_the_added_Lu": "O at 2.03, O at 2.10, O at 2.17, O at 2.35, O at 2.46 Å", "other_minima": [{"uncorrected_energy_over_this_in_hse06_ev": 0.19, "unpaired_electrons": 0}], "unpaired_electrons_tried_in_either_method": [0], "starts": {"HSE06": 3, "r²SCAN": 8}, "largest_force_ev_per_angstrom": 0.029, "relaxed_positions_of_atoms_that_moved_over_0.15_angstrom": {"Hf3": [10.1, 7.85, 5.04], "Hf4": [9.34, 5.66, 10.1], "Hf7": [3.63, 6.89, 9.16], "Hf8": [10.77, 9.55, 1.98], "Hf10": [1.55, 8.78, 7.05], "Hf11": [10.06, 2.05, 3.27], "Hf12": [9.53, 9.47, 8.42], "Hf14": [0.86, 7.69, 10.7], "Hf16": [1.23, -0.11, 5.1], "O18": [9.47, 5.36, 2.2], "O19": [7.47, -0.27, 5.96], "O20": [2.06, 9.72, 5.47], "O21": [1.62, 10.5, 2.42], "O23": [9.4, 8.0, 2.37], "O24": [11.02, 6.58, -0.42], "O28": [9.45, 2.42, 8.21], "O30": [7.44, 4.01, 3.89], "O31": [6.67, 4.6, 6.45], "O32": [2.98, 2.91, 7.97], "O34": [7.77, 3.51, 0.26], "O35": [2.43, 5.62, 4.35], "O36": [10.3, -0.01, 8.7], "O40": [9.88, 3.86, 10.99], "O44": [0.55, 2.19, 9.45], "O45": [6.55, 2.14, 5.53], "O46": [9.69, 2.48, 1.45], "O47": [4.58, 5.08, 8.37], "O48": [11.11, 4.19, 6.99], "O49": [0.56, 6.94, 6.51], "O51": [7.98, 7.03, 9.12], "O52": [5.6, 2.48, 10.35], "O53": [11.09, 0.41, 3.41], "O55": [7.48, 0.3, 0.92], "O56": [3.47, 7.8, 7.05], "O57": [9.45, 10.13, 0.62], "O58": [0.2, 6.63, 3.7], "O59": [8.41, 6.77, 0.11], "O60": [8.83, 4.92, 8.07], "O61": [2.8, 0.96, 4.42], "O63": [3.85, 4.29, 5.95], "O64": [10.62, 8.61, 9.75], "O66": [2.4, 6.13, 10.55], "O67": [2.59, 8.86, 11.29], "O68": [0.83, 8.69, 1.0], "O71": [-0.07, 6.18, 9.02], "O75": [10.94, 9.34, 4.01], "O76": [1.74, 5.66, 1.76], "O79": [2.21, 5.44, 7.83], "O80": [9.39, 5.98, 4.82], "O81": [10.79, 3.8, 3.85], "O82": [3.33, 2.9, -0.35], "O84": [8.26, 8.54, 5.24], "O86": [-0.61, 9.05, 6.93], "O88": [2.46, 7.86, 3.07], "O89": [0.88, 3.05, 0.46], "Si91": [2.09, 2.04, 0.37], "Si92": [10.24, 5.28, 3.65], "Si94": [7.34, 3.55, 5.43], "Si97": [8.69, 6.71, 1.73], "Si98": [3.42, 4.33, 7.49], "Si101": [7.18, 9.48, 5.96], "Si102": [10.24, 1.49, 9.26], "Si103": [1.74, 6.44, 3.14], "Si104": [4.49, 2.01, -1.06], "Si106": [0.59, 5.75, 7.6], "Si107": [9.59, 3.72, 7.28], "Lu108": [1.15, 5.06, -0.1]}}]}